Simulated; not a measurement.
{"formula": "C18H24I2", "space_group": "P-1", "property": "electric field gradients and quadrupole couplings", "method": {"name": "r²SCAN+rVV10", "program": "dft", "known_error": "In our tests on 74 crystals, 83 quadrupole couplings of various elements lay typically 10% from the measured ones, and within 25% four times in five, though small ones can be far off."}, "notes": ["The gradients are for atoms at rest. Vzz is the tensor's principal value of largest size. A coupling is the size of eQVzz/h, for the isotope's tabulated quadrupole moment Q (Stone, IAEA, INDC(NDS)-0833, 2021). A site's number counts its element's sites in the structure's order.", "Spin–orbit coupling is left out, which can move the gradients at and beside I. In our tests it moved some heavy elements' by next to nothing, and Bi's in Bi₂Se₃ by over half.", "Our tests had no ²H. Where water or a CH₃, NH₃ or NH₄ group turns, a measured coupling is an average, and can be far smaller.", "The remaining notes are on the crystal's structure and ground state.", "In a crystal of molecules, the gap in r²SCAN+rVV10 was typically 35 to 45% narrower than by G₀W₀ in our tests.", "With spin–orbit coupling a gap in r²SCAN+rVV10 is usually too narrow, so it needn't be nearer the real one than the gap without."], "caution": "Some of these results are doubtful; see the notes after them.", "values": {"sites": {"C1": {"Vzz_1e21_V_per_m2": -0.51, "asymmetry": 0.96}, "C2": {"Vzz_1e21_V_per_m2": -0.58, "asymmetry": 0.98}, "C3": {"Vzz_1e21_V_per_m2": 4.61, "asymmetry": 0.08}, "C4": {"Vzz_1e21_V_per_m2": 0.87, "asymmetry": 0.95}, "C5": {"Vzz_1e21_V_per_m2": 0.87, "asymmetry": 0.79}, "C6": {"Vzz_1e21_V_per_m2": 0.81, "asymmetry": 0.74}, "C7": {"Vzz_1e21_V_per_m2": -0.33, "asymmetry": 0.54}, "C8": {"Vzz_1e21_V_per_m2": -0.59, "asymmetry": 0.79}, "C9": {"Vzz_1e21_V_per_m2": 0.59, "asymmetry": 0.94}, "H1": {"Vzz_1e21_V_per_m2": 2.69, "asymmetry": 0.01, "isotope": "2H", "quadrupole_coupling_size_MHz": 0.186, "highest_NQR_line_MHz": 0.14}, "H2": {"Vzz_1e21_V_per_m2": 2.77, "asymmetry": 0.02, "isotope": "2H", "quadrupole_coupling_size_MHz": 0.192, "highest_NQR_line_MHz": 0.144}, "H3": {"Vzz_1e21_V_per_m2": 2.72, "asymmetry": 0.02, "isotope": "2H", "quadrupole_coupling_size_MHz": 0.188, "highest_NQR_line_MHz": 0.142}, "H4": {"Vzz_1e21_V_per_m2": 2.76, "asymmetry": 0.01, "isotope": "2H", "quadrupole_coupling_size_MHz": 0.191, "highest_NQR_line_MHz": 0.144}, "H5": {"Vzz_1e21_V_per_m2": 2.73, "asymmetry": 0.02, "isotope": "2H", "quadrupole_coupling_size_MHz": 0.189, "highest_NQR_line_MHz": 0.143}, "H6": {"Vzz_1e21_V_per_m2": 2.68, "asymmetry": 0.02, "isotope": "2H", "quadrupole_coupling_size_MHz": 0.185, "highest_NQR_line_MHz": 0.14}, "H7": {"Vzz_1e21_V_per_m2": 2.71, "asymmetry": 0.01, "isotope": "2H", "quadrupole_coupling_size_MHz": 0.187, "highest_NQR_line_MHz": 0.141}, "H8": {"Vzz_1e21_V_per_m2": 2.77, "asymmetry": 0.01, "isotope": "2H", "quadrupole_coupling_size_MHz": 0.191, "highest_NQR_line_MHz": 0.144}, "H9": {"Vzz_1e21_V_per_m2": 2.77, "asymmetry": 0.01, "isotope": "2H", "quadrupole_coupling_size_MHz": 0.192, "highest_NQR_line_MHz": 0.144}, "H10": {"Vzz_1e21_V_per_m2": 2.72, "asymmetry": 0.01, "isotope": "2H", "quadrupole_coupling_size_MHz": 0.188, "highest_NQR_line_MHz": 0.141}, "H11": {"Vzz_1e21_V_per_m2": 2.67, "asymmetry": 0.02, "isotope": "2H", "quadrupole_coupling_size_MHz": 0.185, "highest_NQR_line_MHz": 0.139}, "H12": {"Vzz_1e21_V_per_m2": 2.69, "asymmetry": 0.01, "isotope": "2H", "quadrupole_coupling_size_MHz": 0.186, "highest_NQR_line_MHz": 0.14}, "I": {"Vzz_1e21_V_per_m2": 90.7, "asymmetry": 0.05, "Vzz_axis": "towards a neighbouring C", "isotope": "127I", "quadrupole_coupling_size_MHz": 1508, "highest_NQR_line_MHz": 452}}}, "structure": {"cell": {"a": 6.82, "b": 6.919, "c": 8.881, "alpha": 68.39, "beta": 75.41, "gamma": 79.01}, "sites": [["C", "2i", 0.0435, 0.3948, 0.2324], ["C", "2i", 0.0542, 0.2687, 0.4128], ["C", "2i", 0.09, 0.2895, 0.688], ["C", "2i", 0.0915, 0.4073, 0.5021], ["C", "2i", 0.1082, 0.8059, 0.2197], ["C", "2i", 0.1309, 0.4268, 0.7746], ["C", "2i", 0.244, 0.4868, 0.1406], ["C", "2i", 0.2825, 0.6271, 0.2262], ["C", "2i", 0.293, 0.5004, 0.4065], ["H", "2i", 0.0104, 0.2919, 0.1753], ["H", "2i", 0.0852, 0.8064, 0.5264], ["H", "2i", 0.0986, 0.8939, 0.0908], ["H", "2i", 0.1392, 0.9141, 0.2723], ["H", "2i", 0.1365, 0.3325, 0.9033], ["H", "2i", 0.1805, 0.1435, 0.4181], ["H", "2i", 0.2374, 0.5775, 0.0112], ["H", "2i", 0.2773, 0.49, 0.7181], ["H", "2i", 0.3337, 0.5991, 0.4629], ["H", "2i", 0.3696, 0.3613, 0.1409], ["H", "2i", 0.4143, 0.3703, 0.4117], ["H", "2i", 0.4253, 0.6966, 0.163], ["I", "2i", 0.3405, 0.0205, 0.7223]], "relaxed_in": "r²SCAN+rVV10", "starting_structure": "a measured one from the Crystallography Open Database"}, "ground_state": {"method": "r²SCAN+rVV10", "program": "dft", "energy_above_hull_meV_per_atom": 66, "magnetic_order": "none"}, "notes_on_the_results": {"notes": ["By Löwdin's projections, I's p orbital along the axis of Vzz holds 1.24 electrons, and the two across it 1.95 each on average. These counts move charge from anions to cations, so they compare only between sites with like neighbours, and to about 0.03 electron. In our tests such counts followed large changes of a gradient, but not always those of about 10%.", "Where the asymmetry is near 1, Vzz's sign and axis say little."]}, "run_times": {"this_property": ["r²SCAN+rVV10 single point with electric field gradients (44 atoms, 120 k-points): 15 s on 16 vCPUs (AMD EPYC).", "r²SCAN+rVV10 single point (44 atoms, 120 k-points): 25 s on 16 vCPUs (AMD EPYC).", "Together these used 11 vCPU-minutes."]}}